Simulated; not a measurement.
{"formula": "SrHgNiF6", "space_group": "P-31c", "property": "electric field gradients and quadrupole couplings", "method": {"name": "r²SCAN+U (U = 2.4 eV on Ni)", "program": "our DFT code", "known_error": "These runs use our DFT code's usual PAW data, as the ground state did."}, "notes": ["The gradients are for atoms at rest. Vzz is the tensor's principal value of largest size. A coupling is the size of eQVzz/h, for the isotope's tabulated quadrupole moment Q (Stone, IAEA, INDC(NDS)-0833, 2021).", "Spin–orbit coupling is left out, which can move the gradients at and beside Hg. In our tests it moved some heavy elements' by next to nothing, and Bi's in Bi₂Se₃ by over half.", "We haven't compared a gradient at Hg with measurement, so the known error doesn't cover it.", "The gradients are those of the magnetic state, whose order, uneven filling of the orbitals or slight distortion can give a site a gradient or an asymmetry that the structure's symmetry forbids. Where it makes a site's atoms differ, the largest is given. An NQR line leaves out the hyperfine field of that order, which would split it.", "The remaining notes are on the crystal's structure and ground state.", "In our tests on five chlorides and bromides, the gap in r²SCAN with a U was up to 1.5 eV too narrow. We have tested no fluoride, whose gap may be several eV too narrow.", "r²SCAN+U can choose the wrong magnetic order, or give one to a crystal that really has none."], "caution": "The crystal's structure or ground state is in some doubt; see the notes after the results.", "values": {"sites": {"Sr": {"Vzz_1e21_V_per_m2": 0.3, "asymmetry": 0.0, "isotope": "87Sr", "quadrupole_coupling_size_MHz": 2.19, "highest_NQR_line_MHz": 0.365}, "Hg": {"Vzz_1e21_V_per_m2": 12.3, "asymmetry": 0.0, "Vzz_axis": "along c", "isotope": "201Hg", "quadrupole_coupling_size_MHz": 115, "highest_NQR_line_MHz": 57.5}, "Ni": {"Vzz_1e21_V_per_m2": -0.019, "asymmetry": 0.0, "isotope": "61Ni", "quadrupole_coupling_size_MHz": 0.075, "highest_NQR_line_MHz": 0.037}, "F": {"Vzz_1e21_V_per_m2": -6.66, "asymmetry": 0.33}}}, "structure": {"cell": {"a": 5.66, "c": 10.087}, "sites": [["Sr", "2b", 0, 0, 0], ["Hg", "2c", "1/3", "2/3", 0.25], ["Ni", "2d", "2/3", "1/3", 0.25], ["F", "12i", 0.0395, 0.3715, 0.6384]], "relaxed_in": "r²SCAN+U (U = 2.4 eV on Ni)", "starting_structure": "a calculated one from the Alexandria database"}, "ground_state": {"method": "r²SCAN+U", "program": "our DFT code", "energy_above_hull_meV_per_atom": 53, "magnetic_order": "ferromagnetic", "kind_of_order_is_decided_in_this_method": false}, "notes_on_the_results": {"notes": ["The gradient at Ni is less sure than the known error says. In our repeats of gradients over 0.3 × 10²¹ V/m² that passed our other checks, our DFT code's and VASP's sizes differed by over a quarter at 17 of 48 sites of Ni, against 4% of the sites of most other elements.", "The remaining notes are on the crystal's structure and ground state.", "The magnetic order is undecided, since the lowest states are too close to rank with confidence."]}, "run_times": {"this_property": ["Our DFT code, r²SCAN+U single point with electric field gradients (18 atoms, 196 k-points, spin-polarised): 40 s on 4 vCPUs (Intel Xeon)."]}}